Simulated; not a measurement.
{"formula": "La4N2S3", "space_group": "C2/m", "property": "electronic permittivity and Born charges", "method": {"name": "HSE06 perturbation theory, with the ions held, on the structure from r²SCAN+rVV10", "program": "dft", "known_error": "In our tests of HSE06 on 19 crystals without moments, the electronic permittivity was typically 2% from the measured one, and at worst 35% too low."}, "notes": ["The indices and the reflectance, at normal incidence, hold well below the gap and above the vibrations, and the polarisability is by Clausius and Mossotti's relation. A single permittivity is a mean over directions, and the single index and the reflectance follow from the mean electronic permittivity. The principal indices are listed lowest first, and the birefringence is their spread.", "Tensors have x along a and y in the plane of a and b, and a Born tensor is that of the atom at its site's listed position, with a row for each direction of the field. An element's sites are numbered in the structure's order.", "The structure's stability wasn't tested in HSE06.", "The remaining notes are on the crystal's structure and ground state.", "The gap in r²SCAN+rVV10 is typically 20 to 30% too narrow, by our tests."], "caution": "The crystal's structure or ground state is in some doubt; see the notes after the results.", "structure": {"cell": {"a": 13.697, "b": 4.08, "c": 10.652, "beta": 131.17}, "sites": [["La", "4i", 0.2555, 0, 0.3609], ["La", "4i", 0.4365, 0, 0.1384], ["N", "4i", 0.349, 0, 0.6434], ["S", "2a", 0, 0, 0], ["S", "4i", 0.1597, 0, 0.7729]], "relaxed_in": "r²SCAN+rVV10", "starting_structure": "a calculated one from the Open Quantum Materials Database"}, "values": {"electronic_permittivity": 5.64, "refractive_index": 2.37, "principal_refractive_indices": [2.351, 2.366, 2.404], "birefringence": 0.053, "reflectance_below_the_gap": 0.166, "electronic_polarisability_Å3_per_formula_unit": 32.5, "electronic_permittivity_tensor": [[5.53, 0, 0], [0, 5.78, 0], [0, 0, 5.6]], "born_charges_e": [{"site": "La1", "mean": 3.87, "tensor": [[2.98, 0, -0.57], [0, 4.33, 0], [-0.54, 0, 4.31]]}, {"site": "La2", "mean": 3.84, "tensor": [[4.37, 0, 0.69], [0, 3.6, 0], [0.67, 0, 3.56]]}, {"site": "N", "mean": -3.8, "tensor": [[-3.13, 0, -0.77], [0, -3.68, 0], [-0.65, 0, -4.59]]}, {"site": "S1", "mean": -2.56, "tensor": [[-2.43, 0, 0.62], [0, -2.61, 0], [0.48, 0, -2.63]]}, {"site": "S2", "mean": -2.64, "tensor": [[-3.01, 0, 0.33], [0, -2.95, 0], [0.27, 0, -1.97]]}]}, "ground_state": {"method": "r²SCAN+rVV10", "program": "dft", "energy_above_hull_meV_per_atom": 15, "magnetic_order": "none"}, "notes_on_the_results": {"notes": ["The remaining notes are on the crystal's structure and ground state.", "The crystal lies 15 meV per atom above another structure of this formula, one from the Materials Project in space group Pnnm."]}, "run_times": {"this_property": ["HSE06 single point (9 atoms, 24 k-points): 8 s on 16 vCPUs (AMD EPYC).", "HSE06 DFPT permittivity and Born charges with their ground state (9 atoms, 24 k-points, further k-points of its own for the field's response): 95 s on 16 vCPUs (AMD EPYC).", "Together these used 27 vCPU-minutes."]}}